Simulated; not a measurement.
{"film": "amorphous Ga–Zn oxide (Ga:Zn = 1:2)", "defect": "one N in place of an O", "method": "Plane-wave PAW DFT in our DFT code, at the one k-point (¼, ¼, ¼) and at the film's own fixed lattice. r²SCAN found the structures, with the middle of a smooth cutoff at 330 eV in the searches and then at 540 eV. HSE06, DD-PBE0 and HISS are single points at those structures, at 510 eV. DD-PBE0 has 1/ε∞ = 0.302 of exact exchange, by the film's calculated ε∞, and HISS is a double range-separated hybrid. An even number of electrons was relaxed without spin, and then tested for a lower magnetic state in r²SCAN, but not in the hybrids. \"HSE06, relaxed\" is no single point, but has each structure converged again in HSE06. At each charge DFT relaxed starting structures about the site. Where a first round of those gave a form of the wanted sort, with an even number of electrons, a learned potential proposed more. The lowest form of that sort was taken, which needn't be the lowest in the cell. Where hops were searched, it then settled, step by step, into any lower minimum that it reaches with its charge kept, either over less than 0.2 eV or, if that minimum is no hop away, by a way no higher than its lowest hop. The film wasn't annealed about it. At −1 it's the ion N³⁻ at the chosen O's site, or within 2.5 Å of it. At 0 that N has one hole, and at +1 it's bonded to a neighbouring O, wherever the two then lie. A lone N with two holes, or one that is bonded to several O, wasn't searched. A single hole counts as trapped if two atoms have at least 0.45 of its spin in r²SCAN, by Hirshfeld's moments. r²SCAN tends to spread a hole, and to distort the film too little about it. It may find none where a hybrid would, and the hybrids' single points may bind one too weakly. That, or a missed form, would make the correlation energy U too low. A formation energy has the Fermi level at the same method's conduction edge, counts N from ½N₂ and O from ½O₂ at rest, and has Kumagai and Oba's correction for a charge's images. A level (q/q′) is the Fermi level at which those charges' lowest forms tie. Unless they say otherwise, levels are counted from the same method's conduction edge in the perfect cell, with its atoms at rest, so a positive one is in the band. The valence edge is that cell's highest filled level, and a level under it means that the holes would rather be in the band. Two charges' forms may lie at different places, and what is calculated from both then includes the energy of that move. A site that has no such form, as one that traps nothing, has no value. Two sites that lead to one form count once. Each quantity is over the sites that have it in all the methods shown, if there are at least four, and a method that lacks over a fifth of its sites isn't shown. Any groups are by the metals about the defect's anion, or for a level or a filling about the O that was taken out.", "film's_making": "The film is modelled by 7 cubic, periodic and stoichiometric cells of 156 atoms, with no surface and no hydrogen of their own. A learned potential cooled each from a melt, at 30 K/ps from 1,900 to 700 K, at no pressure. Most compositions were cooled more slowly, but those like this one then tend to crystallise. 1 more of this film's cells was dropped for beginning to crystallise. r²SCAN relaxed the cells to zero pressure, though a cube keeps a shear stress of about 1 GPa, and aged them: it put a vacancy (neutral, and +2) or a proton at each O, or a hydride beside each metal atom, relaxed, undid that and relaxed again, and kept any form that was over 0.04 eV lower with no O–O or metal–metal bond. A wider search can still find lower ones. A sputtered or ALD film isn't made so, and its structure may differ.", "known_errors": {"levels": "At 30 sites of ten such defects in three compositions, r²SCAN's search was repeated with up to twice the starts and other random shakes. Of their 55 forms, 51 kept their energy within 0.05 eV. The other four differed by 0.3 to 0.5 eV (20 to 35% of r²SCAN's mean gap), two each way, so a search can miss a lower form. In cells four times as large, relaxed again in r²SCAN at the lower cutoff and with no new search, 55 formation energies moved by 0.13 eV, and 39 levels by 0.12 (root mean squares; both about 9% of that gap). Those of charged added O, of two holes and of two trapped electrons moved by up to 0.5. At the same structures, 16 r²SCAN levels differed in VASP by 0.04 eV, and 47 formation energies by 0.08 (root mean squares; 3 and 6% of that gap). From each method's conduction edge, 27 two-electron levels of added O, and of N, F or Cl in an O's place, lay on average 0.60 eV higher in r²SCAN than in the RPA with G₀W₀'s edge, and 0.42 higher in HSE06 (20 and 14% of G₀W₀'s gap). DD-PBE0's and HISS's differed from the RPA's by 2 and 4% of it (root mean squares)."}, "lab_check": {"levels": "No energy or level of this defect in an amorphous film was compared with a measurement, so those and their trends with composition are unchecked. In crystals, the enthalpies of making Zn₃N₂, GaN and InN from their metals' oxides and N₂, with O₂ given off, were compared with measured ones, at 298 K and with r²SCAN's harmonic modes. HSE06's were 8% too low (0.39 eV for each N; a root mean square), which misses our bar of 0.2 eV, DD-PBE0's 8%, r²SCAN's 6% and HISS's 3%. HSE06's changes between metals were off by 22% of the measured changes, within our bar of 50%. In crystalline ZnO, the (0/−1) level's depth under the conduction edge was compared with a measured optical threshold. HSE06's was 45% too shallow (0.95 eV), which misses our bar of 0.3 eV, r²SCAN's 72%, DD-PBE0's 30% and HISS's 27%, though a threshold can overstate a level's depth. There HSE06 puts most of the neutral form's hole on N, as is observed. The level's change between oxides is unchecked. HSE06's gap of amorphous InGaZnO₄ is 21% under measured ones, and DD-PBE0's and HISS's are 8 to 9% over."}, "density_g/cm³": 5.14, "sites": "14 in 7 cells, each an O that was chosen at random, apart from its cell's others", "mean_gap_eV": {"r²SCAN": 1.54, "HSE06": 2.76, "DD-PBE0": 3.98, "HISS": 3.67, "HSE06, relaxed": 2.79}, "sites_with_a_form_from_r²SCAN's_search,_by_charge": {"+1": 14, "0": 14, "−1": 14}, "sites_with_both_even_charges,_by_the_stablest_at_the_conduction_edge": {"r²SCAN": {"−1": 14}, "HSE06": {"−1": 14}, "DD-PBE0": {"−1": 14}, "HISS": {"−1": 14}, "HSE06, relaxed": {"−1": 14}}, "the level (+1/−1) from the conduction edge, in eV": {"sites": 14, "mean": {"r²SCAN": -1.01, "HSE06": -1.26, "DD-PBE0": -1.77, "HISS": -1.65, "HSE06, relaxed": -1.27}, "standard_deviation": {"r²SCAN": 0.25, "HSE06": 0.26, "DD-PBE0": 0.27, "HISS": 0.27, "HSE06, relaxed": 0.26}, "least": {"r²SCAN": -1.31, "HSE06": -1.6, "DD-PBE0": -2.13, "HISS": -2.07, "HSE06, relaxed": -1.59}, "most": {"r²SCAN": -0.59, "HSE06": -0.85, "DD-PBE0": -1.35, "HISS": -1.2, "HSE06, relaxed": -0.86}, "HSE06's_mean_by_the_metals": {"Ga2Zn": "-1.38 at 3 sites", "GaZn3": "-1.29 at 5 sites", "Zn4": "-1.29 at 3 sites"}}, "the level (+1/0) from the conduction edge, in eV": {"sites": 14, "mean": {"r²SCAN": -1.3, "HSE06": -1.38, "DD-PBE0": -1.92, "HISS": -1.89, "HSE06, relaxed": -1.4}, "standard_deviation": {"r²SCAN": 0.41, "HSE06": 0.42, "DD-PBE0": 0.42, "HISS": 0.42, "HSE06, relaxed": 0.42}, "least": {"r²SCAN": -1.83, "HSE06": -2.0, "DD-PBE0": -2.56, "HISS": -2.52, "HSE06, relaxed": -2.01}, "most": {"r²SCAN": -0.5, "HSE06": -0.61, "DD-PBE0": -1.17, "HISS": -1.17, "HSE06, relaxed": -0.64}, "HSE06's_mean_by_the_metals": {"Ga2Zn": "-1.43 at 3 sites", "GaZn3": "-1.35 at 5 sites", "Zn4": "-1.63 at 3 sites"}}, "the level (0/−1) from the conduction edge, in eV": {"sites": 14, "mean": {"r²SCAN": -0.72, "HSE06": -1.13, "DD-PBE0": -1.62, "HISS": -1.41, "HSE06, relaxed": -1.14}, "standard_deviation": {"r²SCAN": 0.27, "HSE06": 0.33, "DD-PBE0": 0.36, "HISS": 0.4, "HSE06, relaxed": 0.32}, "least": {"r²SCAN": -1.19, "HSE06": -1.74, "DD-PBE0": -2.28, "HISS": -2.13, "HSE06, relaxed": -1.73}, "most": {"r²SCAN": -0.32, "HSE06": -0.68, "DD-PBE0": -1.15, "HISS": -0.94, "HSE06, relaxed": -0.7}, "HSE06's_mean_by_the_metals": {"Ga2Zn": "-1.33 at 3 sites", "GaZn3": "-1.23 at 5 sites", "Zn4": "-0.96 at 3 sites"}}, "the level (+1/−1) over the valence edge, in eV": {"sites": 14, "mean": {"r²SCAN": 0.54, "HSE06": 1.51, "DD-PBE0": 2.21, "HISS": 2.02, "HSE06, relaxed": 1.52}, "standard_deviation": {"r²SCAN": 0.28, "HSE06": 0.29, "DD-PBE0": 0.29, "HISS": 0.3, "HSE06, relaxed": 0.29}, "least": {"r²SCAN": 0.11, "HSE06": 1.11, "DD-PBE0": 1.83, "HISS": 1.63, "HSE06, relaxed": 1.12}, "most": {"r²SCAN": 0.95, "HSE06": 1.95, "DD-PBE0": 2.67, "HISS": 2.5, "HSE06, relaxed": 1.97}, "HSE06's_mean_by_the_metals": {"Ga2Zn": "1.39 at 3 sites", "GaZn3": "1.40 at 5 sites", "Zn4": "1.57 at 3 sites"}}, "the level (+1/0) over the valence edge, in eV": {"sites": 14, "mean": {"r²SCAN": 0.25, "HSE06": 1.38, "DD-PBE0": 2.06, "HISS": 1.78, "HSE06, relaxed": 1.4}, "standard_deviation": {"r²SCAN": 0.42, "HSE06": 0.43, "DD-PBE0": 0.43, "HISS": 0.43, "HSE06, relaxed": 0.43}, "least": {"r²SCAN": -0.37, "HSE06": 0.76, "DD-PBE0": 1.45, "HISS": 1.25, "HSE06, relaxed": 0.77}, "most": {"r²SCAN": 1.08, "HSE06": 2.18, "DD-PBE0": 2.84, "HISS": 2.54, "HSE06, relaxed": 2.17}, "HSE06's_mean_by_the_metals": {"Ga2Zn": "1.35 at 3 sites", "GaZn3": "1.34 at 5 sites", "Zn4": "1.23 at 3 sites"}}, "the level (0/−1) over the valence edge, in eV": {"sites": 14, "mean": {"r²SCAN": 0.83, "HSE06": 1.63, "DD-PBE0": 2.37, "HISS": 2.26, "HSE06, relaxed": 1.65}, "standard_deviation": {"r²SCAN": 0.31, "HSE06": 0.36, "DD-PBE0": 0.39, "HISS": 0.43, "HSE06, relaxed": 0.35}, "least": {"r²SCAN": 0.29, "HSE06": 0.95, "DD-PBE0": 1.64, "HISS": 1.47, "HSE06, relaxed": 1.01}, "most": {"r²SCAN": 1.24, "HSE06": 2.07, "DD-PBE0": 2.83, "HISS": 2.74, "HSE06, relaxed": 2.09}, "HSE06's_mean_by_the_metals": {"Ga2Zn": "1.44 at 3 sites", "GaZn3": "1.46 at 5 sites", "Zn4": "1.91 at 3 sites"}}, "the correlation energy U, which is the second electron's level less the first's, in eV": {"sites": 14, "mean": {"r²SCAN": 0.58, "HSE06": 0.25, "DD-PBE0": 0.31, "HISS": 0.48, "HSE06, relaxed": 0.26}, "standard_deviation": {"r²SCAN": 0.47, "HSE06": 0.54, "DD-PBE0": 0.57, "HISS": 0.61, "HSE06, relaxed": 0.53}, "least": {"r²SCAN": -0.26, "HSE06": -0.59, "DD-PBE0": -0.53, "HISS": -0.37, "HSE06, relaxed": -0.57}, "most": {"r²SCAN": 1.26, "HSE06": 1.05, "DD-PBE0": 1.15, "HISS": 1.38, "HSE06, relaxed": 1.03}, "HSE06's_mean_by_the_metals": {"Ga2Zn": "0.10 at 3 sites", "GaZn3": "0.12 at 5 sites", "Zn4": "0.67 at 3 sites"}}, "the formation energy at charge +1, in eV": {"sites": 14, "mean": {"r²SCAN": 5.73, "HSE06": 5.98, "DD-PBE0": 6.55, "HISS": 6.6, "HSE06, relaxed": 5.98}, "standard_deviation": {"r²SCAN": 0.47, "HSE06": 0.49, "DD-PBE0": 0.49, "HISS": 0.49, "HSE06, relaxed": 0.48}, "least": {"r²SCAN": 4.61, "HSE06": 4.91, "DD-PBE0": 5.52, "HISS": 5.69, "HSE06, relaxed": 4.93}, "most": {"r²SCAN": 6.44, "HSE06": 6.77, "DD-PBE0": 7.35, "HISS": 7.36, "HSE06, relaxed": 6.76}}, "the formation energy at charge 0, in eV": {"sites": 14, "mean": {"r²SCAN": 4.43, "HSE06": 4.59, "DD-PBE0": 4.63, "HISS": 4.71, "HSE06, relaxed": 4.58}, "standard_deviation": {"r²SCAN": 0.19, "HSE06": 0.21, "DD-PBE0": 0.21, "HISS": 0.21, "HSE06, relaxed": 0.2}, "least": {"r²SCAN": 4.11, "HSE06": 4.23, "DD-PBE0": 4.24, "HISS": 4.31, "HSE06, relaxed": 4.22}, "most": {"r²SCAN": 4.66, "HSE06": 4.89, "DD-PBE0": 4.94, "HISS": 5.0, "HSE06, relaxed": 4.87}, "HSE06's_mean_by_the_metals": {"GaZn3": "4.65 at 5 sites", "Zn4": "4.67 at 3 sites"}}, "the formation energy at charge −1, in eV": {"sites": 14, "mean": {"r²SCAN": 3.71, "HSE06": 3.46, "DD-PBE0": 3.01, "HISS": 3.3, "HSE06, relaxed": 3.44}, "standard_deviation": {"r²SCAN": 0.31, "HSE06": 0.33, "DD-PBE0": 0.35, "HISS": 0.37, "HSE06, relaxed": 0.33}, "least": {"r²SCAN": 3.29, "HSE06": 3.04, "DD-PBE0": 2.58, "HISS": 2.86, "HSE06, relaxed": 3.01}, "most": {"r²SCAN": 4.21, "HSE06": 4.02, "DD-PBE0": 3.62, "HISS": 3.97, "HSE06, relaxed": 4.0}, "HSE06's_mean_by_the_metals": {"Ga2Zn2": "3.19 at 3 sites", "GaZn3": "3.51 at 7 sites"}}, "the energy of filling the same site's vacancy from ½N₂, from charge 0 to −1, with electrons at the conduction edge, in eV": {"sites": 12, "mean": {"r²SCAN": 0.03, "HSE06": -0.06, "DD-PBE0": -0.61, "HISS": -0.6, "HSE06, relaxed": -0.07}, "standard_deviation": {"r²SCAN": 0.42, "HSE06": 0.44, "DD-PBE0": 0.45, "HISS": 0.48, "HSE06, relaxed": 0.44}, "least": {"r²SCAN": -0.72, "HSE06": -0.88, "DD-PBE0": -1.45, "HISS": -1.48, "HSE06, relaxed": -0.89}, "most": {"r²SCAN": 0.57, "HSE06": 0.54, "DD-PBE0": 0.0, "HISS": 0.04, "HSE06, relaxed": 0.52}, "HSE06's_mean_by_the_metals": {"Ga2Zn": "-0.66 at 3 sites", "GaZn3": "0.10 at 4 sites", "Zn4": "0.17 at 3 sites"}}, "the energy of filling the same site's vacancy from ½N₂, from charge +2 to −1, with electrons at the conduction edge, in eV": {"sites": 12, "mean": {"r²SCAN": -0.37, "HSE06": -1.01, "DD-PBE0": -2.55, "HISS": -2.21, "HSE06, relaxed": -1.05}, "standard_deviation": {"r²SCAN": 0.67, "HSE06": 0.68, "DD-PBE0": 0.69, "HISS": 0.71, "HSE06, relaxed": 0.68}, "least": {"r²SCAN": -1.5, "HSE06": -2.19, "DD-PBE0": -3.8, "HISS": -3.64, "HSE06, relaxed": -2.24}, "most": {"r²SCAN": 0.54, "HSE06": -0.11, "DD-PBE0": -1.64, "HISS": -1.32, "HSE06, relaxed": -0.16}, "HSE06's_mean_by_the_metals": {"Ga2Zn": "-1.78 at 3 sites", "GaZn3": "-0.63 at 4 sites", "Zn4": "-0.55 at 3 sites"}}}